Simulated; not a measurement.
{"formula": "BaLaAgO3", "space_group": "P2_1/m", "property": "Seebeck coefficient against doping and temperature", "of": {"carriers": "holes"}, "method": {"name": "Boltzmann equation at a constant relaxation time, on HSE06's bands with spin–orbit coupling, as our own script fitted them to its levels and r²SCAN's", "program": "The DFT code and BoltzTraP2 26.3.1", "known_error": "In our only tests with gaps over 1 eV in r²SCAN, on three oxides and TiCoSb, whose gaps reach 2.2 eV, it fell short of all 14 measured coefficients, typically by a third."}, "notes": ["BoltzTraP2 interpolated the bands from 322 k-points that symmetry leaves distinct, and misses further points near the edges by about 1 meV.", "Each mass is that of one parabolic band with as many holes and the same conductivity or Seebeck coefficient.", "The values without an axis are for grains of all orientations side by side. In so low a symmetry the axes are the conductivity's principal ones, which are found anew at each doping and temperature.", "While one sign of carrier conducts, the coefficient depends on how the relaxation time changes with energy, and not on its length. The second set of values has scattering in proportion to the density of states, which in doped crystals missed measurements by more, nearly always falling short, and sometimes had the wrong sign.", "Doping only moves the Fermi level in the static crystal's bands, which is crude at 10²¹ per cm³. Phonon drag and polarons are left out, and whether the crystal can be so doped or so heated isn't calculated.", "The remaining notes are on the crystal's structure and ground state.", "r²SCAN puts Cu's and Ag's filled d levels too high, so such a compound's gap is typically 0.8 to 1.5 eV too narrow, and can close."], "caution": "Some of these results are doubtful; see the notes after them.", "structure": {"cell": {"a": 7, "b": 3.85, "c": 9.408, "beta": 104.71}, "sites": [["Ag", "2e", 0.2066, 0.25, 0.0036], ["Ba", "2e", 0.4658, 0.25, 0.6853], ["La", "2e", 0.0314, 0.25, 0.3339], ["O", "2e", 0.151, 0.25, 0.7802], ["O", "2e", 0.299, 0.25, 0.2274], ["O", "2e", 0.799, 0.25, 0.5005]], "relaxed_in": "r²SCAN", "starting_structure": "a calculated one from the Alexandria database"}, "values": {"net_doping_per_cm3": [1e+18, 1e+19, 1e+20, 1e+21], "seebeck_coefficient_microvolt_per_K": {"300 K": [769, 571, 372, 170], "600 K": [807, 609, 410, 209], "900 K": [836, 638, 439, 240]}, "seebeck_coefficient_with_scattering_by_density_of_states_microvolt_per_K": {"300 K": [778, 579, 382, 186], "600 K": [812, 614, 415, 212], "900 K": [828, 629, 430, 228]}, "seebeck_coefficient_by_axis_microvolt_per_K": {"best conducting": {"300 K": [760, 562, 363, 158], "600 K": [794, 595, 396, 194], "900 K": [822, 624, 425, 226]}, "second": {"300 K": [789, 591, 392, 192], "600 K": [821, 622, 423, 220], "900 K": [838, 640, 441, 240]}, "third": {"300 K": [765, 567, 369, 176], "600 K": [855, 657, 459, 266], "900 K": [912, 714, 516, 320]}}, "conductivity_over_relaxation_time_1e18_per_ohm_m_s": {"300 K": [0.0081, 0.081, 0.81, 7.7], "600 K": [0.0068, 0.068, 0.68, 6.5], "900 K": [0.0057, 0.057, 0.57, 5.5]}, "conductivity_over_relaxation_time_by_axis_1e18_per_ohm_m_s": {"best conducting": {"300 K": [0.016, 0.16, 1.6, 15], "600 K": [0.012, 0.12, 1.2, 11], "900 K": [0.0096, 0.095, 0.95, 8.9]}, "second": {"300 K": [0.0072, 0.072, 0.72, 7.2], "600 K": [0.0069, 0.069, 0.69, 6.9], "900 K": [0.0061, 0.061, 0.61, 5.9]}, "third": {"300 K": [0.0014, 0.014, 0.14, 1.3], "600 K": [0.0014, 0.014, 0.14, 1.4], "900 K": [0.0016, 0.016, 0.16, 1.6]}}, "fermi_level_below_the_valence_band_top_eV": {"300 K": [-0.18, -0.12, -0.06, 0.01], "600 K": [-0.4, -0.28, -0.16, -0.03], "900 K": [-0.63, -0.45, -0.27, -0.08]}, "conductivity_mass_in_electron_masses": {"300 K": [3.5, 3.5, 3.5, 3.6], "600 K": [4.1, 4.1, 4.2, 4.3], "900 K": [4.9, 4.9, 4.9, 5.1]}, "seebeck_mass_in_electron_masses": {"300 K": [8.5, 8.5, 8.4, 7.4], "600 K": [5.7, 5.7, 5.6, 5.2], "900 K": [4.7, 4.7, 4.7, 4.5]}, "highest_power_factor_over_relaxation_time_1e10_W_per_m_K2_s": {"300 K": 23, "600 K": 28, "900 K": 32}, "doping_at_that_power_factor_per_cm3": {"300 K": 8e+20, "600 K": 1e+21, "900 K": 1e+21}, "seebeck_coefficient_at_that_power_factor_microvolt_per_K": {"300 K": 187, "600 K": 209, "900 K": 240}, "gap_of_these_bands_eV": 4.03}, "ground_state": {"method": "r²SCAN", "program": "dft", "energy_above_hull_meV_per_atom": 47, "magnetic_order": "none"}, "notes_on_the_results": {"notes": ["The bands are r²SCAN's, corrected by a fit to HSE06's own levels at 50 k-points. Near the edges the fit misses a point that is left out of it by about 8 meV, on average.", "The bands have a gap of 4.03 eV, against a gap of 3.11 eV in r²SCAN with spin–orbit coupling. HSE06 places f bands only roughly, so these results would be unreliable if the narrow f bands of La lay near a band edge, which this calculation doesn't tell.", "Within 0.3 eV of their top, the valence bands have maxima at the zone-boundary point k = (0.5, 0.5, 0) (one valley, shared by 2 bands), at the zone-boundary point k = (0, 0, 0.5) (one valley, 0.19 eV lower) and at the zone-boundary point k = (0.5, 0.5, 0) (one valley, shared by 2 bands, 0.20 eV lower). Here k is in the reciprocal axes of the conventional cell. Valleys with a barrier of under 15 meV between them count as one.", "The highest power factor is sought among the dopings of 10¹⁷ to 10²¹ per cm³ that give the coefficient the carriers' own sign, and leave the Fermi level within 0.5 eV of the gap. At 600 and 900 K it is still rising at one of those limits."]}, "run_times": {"this_property": ["r²SCAN+SOC single point with band energies, 7 runs (12 atoms, 36 k-points): from 7 s (bands at 8 k-points) to 75 s (bands at 70 k-points) on 16 vCPUs, summing to 3.9 min.", "Gaussian-process model of a hybrid's correction to the bands, 4 runs: 1 to 3 s each on 4 vCPUs (AMD EPYC), summing to 9 s.", "HSE06+SOC single point with band energies, 3 runs (12 atoms, 18 k-points, light settings): from 98 s (bands at 12 k-points) to 2.5 min (bands at 18 k-points) on 16 vCPUs (Intel Xeon), summing to 6.1 min.", "BoltzTraP2, band interpolation and Boltzmann transport (12 atoms, 16 bands, 322 irreducible k-points): 6 s on 4 vCPUs (AMD EPYC).", "BoltzTraP2, band interpolation and search for valleys (12 atoms, 16 bands, 322 irreducible k-points): 3 s on 4 vCPUs (AMD EPYC).", "Together these used 2.7 vCPU-hours."]}}